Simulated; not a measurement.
{"formula": "BaFeF6", "space_group": "I4/mmm", "property": "magnetic ordering temperature, exchange couplings and magnons", "method": {"name": "r²SCAN+U (U = 2.5 eV on Fe) fit to collinear orders' energies, with a classical Monte Carlo", "program": "The DFT code and UppASD 6.0.2", "known_error": "On oxides and fluorides with a U it was mostly too low, and came within a quarter of the measured ordering temperature for 7 of 9 in our first test but only 1 of 11 in a second, where it gave 0.1 to 2 times the measured one, and it was far too high for a ferromagnetic iodide."}, "notes": ["These values belong to the calculated collinear order, which may well not be the real one, and another order would have others.", "The couplings are from the energies of collinear orders, with the relaxed crystal held. 14 runs were made, in cells of up to 32 atoms. The k-meshes have 32 to 72 points.", "The model leaves out anisotropy, which can hold a collinear order against a small gain.", "The Curie–Weiss temperature is much rougher than an ordering temperature, and can have the wrong sign where couplings compete.", "A coupling's neighbours are the number of such pairs that an atom of its first site has, on average.", "With the same couplings, quantum spins S would have mean-field and Curie–Weiss temperatures (S + 1)/S times as large as these classical ones.", "With a U the couplings and magnons may still be too strong. Classical spins order too low, which can hide that in the temperature.", "The remaining notes are on the crystal's structure and ground state.", "In our tests on five chlorides and bromides, the gap in r²SCAN with a U was up to 1.5 eV too narrow. We have tested no fluoride, whose gap may be several eV too narrow.", "r²SCAN+U can choose the wrong magnetic order, or give one to a crystal that really has none.", "With a U, an order of the d orbitals can distort a crystal far more than it really does."], "caution": "Some of these results are doubtful; see the notes after them.", "structure": {"cell": {"a": 6.256, "c": 8.836}, "sites": [["Ba", "2a", 0, 0, 0], ["Fe", "2b", 0, 0, 0.5], ["F", "4e", 0, 0, 0.3002], ["F", "8h", 0.288, 0.288, 0]], "relaxed_in": "r²SCAN+U (U = 2.5 eV on Fe)", "starting_structure": "a calculated one from the Alexandria database"}, "values": {"curie_temperature_K": null, "mean_field_temperature_K": null, "curie_weiss_temperature_K": 13, "model_keeps_the_order": false, "magnon_bandwidth_meV": null, "mean_spins_with_what_they_induce_μB": {"Fe": 4.0}, "chief_couplings": [{"pair": "Fe–Fe", "distance_Å": 6.25, "neighbours": 4, "J_meV": -0.03}, {"pair": "Fe–Fe", "distance_Å": 6.25, "neighbours": 8, "J_meV": 0.02}, {"pair": "Fe–Fe", "distance_Å": 8.84, "neighbours": 4, "J_meV": 0.87}, {"pair": "Fe–Fe", "distance_Å": 8.84, "neighbours": 2, "J_meV": -0.04}]}, "ground_state": {"method": "r²SCAN+U", "program": "dft", "energy_above_hull_meV_per_atom": 95, "magnetic_order": "ferromagnetic", "kind_of_order_is_decided_in_this_method": false}, "notes_on_the_results": {"notes": ["They are fitted to E = −Σ J e·e over pairs of unit vectors, so a positive J favours parallel spins. There are 4 couplings, out to 8.8 Å, which take in those of longer bonds. The fit misses the energies by 0.02 meV per spin, where those energies span 3.6 meV per spin. One of the orders lies 0.15 meV per spin below the calculated order.", "All of one atom's couplings add up to: Fe +3.40 meV.", "Cooled in UppASD, the model ends in a spiral with a period of about 7.9 Å, 0.15 meV per spin below this order. That gain is 8.0% of the cooled state's energy. In that state the Fe–Fe pairs at 6.25 Å that are parallel in this order have a mean cosine of −0.33, and the Fe–Fe pairs at 8.84 Å that are parallel in this order have a mean cosine of +0.33.", "In a classical Monte Carlo (UppASD) the cooled state orders at 8.9 K, against 14 K in mean field. Since that state isn't the collinear order that was calculated, neither of its temperatures is given as a value. The order's stiffness depends on distant couplings, which stand in for all longer ones, so the Monte Carlo's figure is rough.", "The remaining notes are on the crystal's structure and ground state.", "The crystal's relaxation began in space group Fm-3m with 8 atoms in the primitive cell, and didn't keep that symmetry.", "The crystal lies 95 meV per atom above another structure of this formula, one built by analogy with a form of BaNiF₆, in space group C2/m.", "The magnetic order is undecided, since the lowest states are too close to rank with confidence."]}, "run_times": {"this_property": ["r²SCAN+U single point, 10 runs (spin-polarised): from 10 s (16 atoms, 64 k-points) to 22 s (32 atoms, 32 k-points) on 16 vCPUs, summing to 2.9 min.", "r²SCAN+U single point, 4 runs (16 atoms, spin-polarised): from 21 s (64 k-points) to 28 s (72 k-points) on 4 vCPUs (AMD EPYC), summing to 98 s.", "UppASD, classical Heisenberg Monte Carlo temperature scan with the model's ground state (1 spin and 9 couplings per cell, supercells of some thousands of spins): 34 s on 16 vCPUs (AMD EPYC).", "Together these used 62 vCPU-minutes."]}}